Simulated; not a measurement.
{"formula": "Sr2ScO3Cl", "space_group": "P4/nmm", "property": "phonon spectrum", "method": {"name": "harmonic phonons by finite displacements in r²SCAN", "program": "Our DFT code for the forces and phonopy 4.13 for the interpolation, with our own scripts for the force constants and sums", "known_error": "In our tests of r²SCAN, 11 of 136 crystals with a measured structure had an imaginary mode, and in 7 crystals whose lowest mode was at 20i to 73i cm⁻¹, VASP's lay within 9 cm⁻¹ of it."}, "notes": ["The force constants are from frozen waves at 12 distinct wavevectors, on a superlattice that is at least 16 Å across.", "The LO–TO splitting is from Born charges and ε∞ found by perturbation theory in our DFT code with r²SCAN.", "The optical frequencies at Γ are without the shift of the longitudinal modes.", "The zone's boundary is listed only where a wave doubles the cell.", "The dispersion's lines are in the reciprocal axes of the conventional cell, and run from Γ up to the wave that doubles the primitive cell. A point with * is interpolated, which is least sure for the lowest branches, and can make a real mode imaginary. At ζ = 0 the longitudinal modes have their shift for that direction.", "A negative frequency is an imaginary one.", "The remaining notes are on the crystal's structure and ground state.", "The gap in r²SCAN is typically 20 to 30% too narrow, by our tests."], "caution": "Some of these results are doubtful; see the notes after them.", "structure": {"origin_choice": 2, "cell": {"a": 4.08, "c": 14.119}, "sites": [["Sr", "2c", 0.25, 0.25, 0.0958], ["Sr", "2c", 0.25, 0.25, 0.3474], ["Sc", "2c", 0.25, 0.25, 0.7863], ["O", "2c", 0.25, 0.25, 0.926], ["O", "4f", 0.75, 0.25, 0.2366], ["Cl", "2c", 0.25, 0.25, 0.5753]], "relaxed_in": "r²SCAN", "starting_structure": "a calculated one from the Open Quantum Materials Database"}, "values": {"has_imaginary_modes": true, "most_imaginary_frequency_cm-1": -61, "most_imaginary_at": "M", "highest_frequency_cm-1": 719, "optical_frequencies_at_gamma_cm-1": [55, 55, 60, 60, 72, 72, 109, 120, 120, 123, 151, 151, 158, 158, 173, 173, 178, 181, 203, 212, 212, 222, 227, 232, 232, 243, 244, 314, 314, 315, 315, 418, 453, 536, 536, 536, 536, 644, 660], "highest_longitudinal_frequency_at_gamma_cm-1": 716, "frequencies_at_zone_boundary_cm-1": {"M": [-61, -61, 49, 49, 101, 101, 115, 115, 122, 122, 133, 133, 136, 136, 149, 149, 160, 160, 164, 164, 164, 164, 199, 199, 265, 265, 300, 300, 316, 316, 407, 407, 410, 410, 452, 452, 506, 506, 568, 568, 719, 719], "A": [-60, -60, 48, 48, 105, 105, 117, 117, 118, 118, 133, 133, 136, 136, 147, 147, 148, 148, 164, 164, 182, 182, 192, 192, 265, 265, 300, 300, 316, 316, 407, 407, 410, 410, 452, 452, 506, 506, 568, 568, 719, 719], "Z": [29, 29, 43, 43, 45, 64, 64, 67, 67, 83, 127, 127, 142, 142, 156, 164, 164, 171, 171, 181, 203, 206, 212, 212, 230, 232, 232, 239, 243, 244, 314, 314, 315, 315, 453, 463, 536, 536, 536, 536, 660, 716], "X": [75, 75, 79, 79, 104, 104, 115, 115, 121, 121, 138, 138, 143, 143, 158, 158, 159, 159, 171, 171, 210, 210, 213, 213, 257, 257, 298, 298, 322, 322, 336, 336, 346, 346, 464, 464, 521, 521, 574, 574, 677, 677], "R": [75, 75, 79, 79, 106, 106, 112, 112, 121, 121, 135, 135, 143, 143, 158, 158, 159, 159, 181, 181, 200, 200, 215, 215, 257, 257, 298, 298, 322, 322, 337, 337, 346, 346, 464, 464, 521, 521, 574, 574, 677, 677]}, "dispersion_cm-1": {"(ζ, 0, 0)": {"ζ = 0": [0, 0, 0, 55, 55, 60, 72, 72, 89, 109, 120, 123, 130, 151, 158, 158, 173, 173, 176, 178, 181, 203, 212, 221, 222, 227, 232, 232, 243, 244, 314, 315, 315, 404, 418, 453, 536, 536, 536, 644, 645, 660], "ζ = 1/4": [61, 63, 65, 72, 85, 86, 97, 100, 101, 110, 135, 135, 135, 148, 149, 156, 163, 164, 171, 189, 191, 210, 211, 215, 234, 246, 265, 271, 277, 287, 317, 317, 392, 402, 404, 431, 529, 529, 549, 617, 671, 678], "ζ = 1/2": [75, 75, 79, 79, 104, 104, 115, 115, 121, 121, 138, 138, 143, 143, 158, 158, 159, 159, 171, 171, 210, 210, 213, 213, 257, 257, 298, 298, 322, 322, 336, 336, 346, 346, 464, 464, 521, 521, 574, 574, 677, 677]}, "(ζ, ζ, 0)": {"ζ = 0": [0, 0, 0, 55, 55, 60, 72, 72, 89, 109, 120, 123, 130, 151, 158, 158, 173, 173, 176, 178, 181, 203, 212, 221, 222, 227, 232, 232, 243, 244, 314, 315, 315, 404, 418, 453, 536, 536, 536, 644, 645, 660], "ζ = 1/4": [28, 60, 65, 81, 84, 91, 103, 104, 104, 109, 130, 135, 135, 148, 151, 154, 155, 157, 178, 183, 194, 216, 216, 223, 232, 235, 276, 287, 313, 316, 349, 352, 371, 374, 426, 442, 521, 521, 556, 600, 698, 702], "ζ = 1/2": [-61, -61, 49, 49, 101, 101, 115, 115, 122, 122, 133, 133, 136, 136, 149, 149, 160, 160, 164, 164, 164, 164, 199, 199, 265, 265, 300, 300, 316, 316, 407, 407, 410, 410, 452, 452, 506, 506, 568, 568, 719, 719]}, "(0, 0, ζ)": {"ζ = 0": [0, 0, 0, 55, 55, 60, 60, 72, 72, 109, 120, 120, 142, 151, 151, 158, 158, 173, 173, 181, 203, 212, 212, 216, 222, 232, 232, 241, 243, 244, 314, 314, 315, 315, 453, 463, 536, 536, 536, 536, 660, 716], "ζ = 1/4*": [18, 18, 29, 50, 50, 62, 62, 70, 70, 96, 123, 123, 146, 146, 150, 161, 161, 172, 172, 181, 203, 210, 212, 212, 227, 232, 232, 240, 243, 244, 314, 314, 315, 315, 453, 463, 536, 536, 536, 536, 660, 716], "ζ = 1/2": [29, 29, 43, 43, 45, 64, 64, 67, 67, 83, 127, 127, 142, 142, 156, 164, 164, 171, 171, 181, 203, 206, 212, 212, 230, 232, 232, 239, 243, 244, 314, 314, 315, 315, 453, 463, 536, 536, 536, 536, 660, 716]}}, "density_of_states": {"bin_width_cm-1": 40, "percent_of_modes": [1, 8, 13, 16, 12, 9, 5, 5, 6, 4, 2, 3, 2, 4, 3, 1, 1, 4], "percent_imaginary": 0.6}, "mean_frequency_cm-1": null, "zero_point_energy_meV_per_atom": null, "vibrational_entropy_J_per_K_mol_atoms": null, "isochoric_heat_capacity_J_per_K_mol_atoms": null}, "ground_state": {"method": "r²SCAN", "program": "our DFT code", "energy_above_hull_meV_per_atom": 0, "magnetic_order": "none"}, "notes_on_the_results": {"notes": ["There are imaginary modes at 2 of the 12 wavevectors that were calculated. The lowest calculated mode is 61i cm⁻¹ at M. It has 60% of its kinetic energy on O and 38% on Sr, and moves the atoms mostly perpendicular to c. O moves furthest. So the crystal would distort at 0 K, unless zero-point motion prevents it. Heat can make such a structure stable, which harmonic phonons can't show.", "The sums over the modes don't count as values, since they need every mode to be real. With every imaginary mode, which is 0.6% of all, taken as a real one of the same size, the sums over the zone give a mean frequency of 257 cm⁻¹, a zero-point energy of 47.7 meV per atom, and at 298 K an entropy of 27.4 and a heat capacity of 21.3 J/(K·mol of atoms). The lowest gap in the spectrum runs from 464 to 506 cm⁻¹."]}, "run_times": {"this_property": ["Our DFT code, r²SCAN single point, 13 runs (14 atoms, 64 k-points): 13 to 26 s each on 4 vCPUs (AMD EPYC), summing to 5.0 min.", "Our DFT code, r²SCAN single point, 70 runs: from 8 s (28 atoms, 32 k-points) to 36 s (56 atoms, 16 k-points) on 16 vCPUs (AMD EPYC), summing to 26 min.", "Our DFT code, r²SCAN DFPT permittivity and Born charges with their ground state (14 atoms, 36 k-points, further k-points of its own for the field's response): 11 s on 16 vCPUs (AMD EPYC).", "phonopy, phonon spectrum and thermal properties from given force constants (14 atoms): 3 s on 4 vCPUs (AMD EPYC).", "phonopy, phonon density of states from given force constants (14 atoms): 2 s on 4 vCPUs (AMD EPYC).", "phonopy, phonon dispersion from given force constants (14 atoms): 2 s on 4 vCPUs (AMD EPYC).", "Together these used 7.4 vCPU-hours."]}}